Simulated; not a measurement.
{"formula": "VMn3Rh4", "space_group": "Pmmm", "property": "magnetic ground state among collinear orders", "method": {"name": "r²SCAN", "program": "dft", "known_error": "On metals of V to Ni other than oxides and halides in our tests, it told rightly whether a magnet has a net moment or is an antiferromagnet in 82 of 96, made strong magnets' net moments 14% too large on average, and gave moments to 13 of 22 that have no magnetic order. Its competing phases and elements may have used any of our builds. Put on one zero, their energies agreed within 0.13 meV per atom in nine of ten, but about one magnetic run in fifty ended in another state."}, "notes": ["The moments are spins alone, and a site's is that within a sphere whose radius is about 0.4 of its atom's shortest bond.", "A label such as Mn1 counts that element's sites, in the structure's order.", "The polarisation is averaged over about 0.1 eV.", "Moments that are too large can reverse the polarisation's sign, as they do in iron.", "In our tests r²SCAN made most magnetic metals' net moments too large, a few by over half. A weak moment can be several times too large, and even a large one may not be real.", "r²SCAN's large moments on Mn made several metals' volumes over 5% too large in our tests."], "caution": "Some of these results are doubtful; see the notes after them.", "values": {"magnetic_order": "ferromagnetic", "kind_of_order_is_decided_in_this_method": true, "net_moment_μB_per_formula_unit": 14.13, "magnetisation_T": 1.48, "site_moments_μB": {"V": 0.19, "Mn1": 3.94, "Mn2": 3.87, "Rh1": 0.54, "Rh2": 0.61, "Rh3": 0.53}, "spin_polarisation_at_fermi_level_percent": 57, "list_of_orders": [{"order": "parallel spins", "energy_meV_per_magnetic_atom": 0}, {"order": "spins opposed in none of the Mn1–Mn2 pairs at 3.00 Å, none of the Mn1–Mn1 pairs at 3.06 Å and all of the Mn2–Mn2 pairs at 4.31 Å", "energy_meV_per_magnetic_atom": 35}, {"order": "spins opposed in all of the Mn1–Mn2 pairs at 3.00 Å, none of the Mn1–Mn1 pairs at 3.06 Å and none of the Mn2–Mn2 pairs at 4.31 Å", "energy_meV_per_magnetic_atom": 77}]}, "structure": {"cell": {"a": 3.056, "b": 4.29, "c": 8.516}, "sites": [["V", "1a", 0, 0, 0], ["Mn", "1c", 0, 0, 0.5], ["Mn", "2r", 0, 0.5, 0.2531], ["Rh", "1f", 0.5, 0.5, 0], ["Rh", "1h", 0.5, 0.5, 0.5], ["Rh", "2s", 0.5, 0, 0.2366]], "relaxed_in": "r²SCAN", "starting_structure": "a calculated one from the Alexandria database"}, "ground_state": {"method": "r²SCAN", "program": "dft", "energy_above_hull_meV_per_atom": 18}, "notes_on_the_results": {"notes": ["By their coarse meshes of k-points, the list's energies can be several meV off.", "The crystal lies 18 meV per atom above another structure of this formula, one from our own calculations in space group Cmcm.", "This is the lowest state found from 17 collinear starts. The list's distances and energies, per Mn, are from rougher runs with fewer k-points, on the structure relaxed from parallel spins. With the two compared states relaxed and with the full k-points, the best other state lies 25 meV per Mn higher. The list leaves out further states, from +79 up.", "The best other state has relaxed into a structure that differs from the ground state's by a strain of up to 1.5% and shifts of up to 0.03 Å. A start with parallel spins that is relaxed from there reaches no clearly lower form."]}}